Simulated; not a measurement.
{"formula": "RbSmO2", "space_group": "R-3m", "property": "point defect", "of": {"defect": "F on O's site"}, "method": {"name": "HSE06 supercell at one k-point, with the atoms held where r²SCAN left them after a search in PBEsol, and corrected for its size", "program": "VASP 6.6.1, with our DFT code for the band gap and the permittivities, and pydefect 0.10.1 for the correction"}, "notes": ["Charges from +1 to −1 were calculated, in a supercell of 48 atoms whose images lie 9.9 Å apart. There, at one mean-value k-point, away from Γ, VASP relaxed nine defect structures with PBEsol, and then, with r²SCAN, the best at each charge that the defect held. A relaxation stops, often at its first step in the second functional, once it is predicted to gain under 4 meV more in the first or 8 meV in the second, and that gain is counted. One that runs out of steps may have up to 50 meV left. The size correction (after Kumagai and Oba) uses a static permittivity of 10.3 to 19.0 by axis.", "Only the nearest neighbours are listed, so longer bonds may be left out.", "The remaining notes are on the crystal's structure and ground state.", "Sm is calculated as trivalent, with its 4f electrons held in the core, so their moment and levels are left out. Its PAW file is pslibrary's, regenerated with an added f projector that was set by agreement with VASP.", "Sm's empty 4f level may really lie below the conduction band, and narrow the gap.", "The gap in r²SCAN is usually too narrow, unless a real 4f level lies inside it."], "caution": "Some of these results are doubtful; see the notes after them.", "values": {"host_band_gap_eV": 4.93, "stable_charges": [1, 0], "further_charges_may_be_stable": true, "transition_levels": [{"charges": "+1/0", "above_valence_band_eV": 4.9, "below_conduction_band_eV": 0.03, "kind": "shallow donor"}]}, "structure": {"cell": {"a": 3.582, "c": 19.619}, "sites": [["Rb", "3a", 0, 0, 0], ["Sm", "3b", 0, 0, 0.5], ["O", "6c", 0, 0, 0.2267]], "relaxed_in": "r²SCAN", "starting_structure": "a measured one from the Crystallography Open Database"}, "ground_state": {"method": "r²SCAN", "program": "our DFT code", "energy_above_hull_meV_per_atom": 0, "magnetic_order_without_4f_moments": "none"}, "notes_on_the_results": {"notes": ["VASP then ran HSE06 on two of the defect's structures and on the perfect cell, with the atoms held. Those are the states that were stable in r²SCAN or might become so, and the hybrid hasn't tested any other charge. The valence-band top is the perfect cell's highest level, moved by r²SCAN's step from its k-point to the true top, and the gap of 4.9 eV is HSE06's by our DFT code. The 4f electrons of Sm are held in the core, so any band edge, level or trapping that they would bring is left out.", "As the Fermi level rises through the gap, the defect's charge goes from +1 to 0. (+1/0) is shallow: no deeper state of its electron was found, and a hydrogen-like model with a calculated band mass of 0.59 free-electron masses binds it by roughly 0.034 eV. No negative state was found to be stable in the gap (but no starting structure put a second electron into the first one's distortion).", "Counting from the valence-band top, the study from r²SCAN's energies, in the same gap, has (+1/0) at 4.87 eV. That study's energy at a charge of 0 isn't plain r²SCAN's, whose self-interaction tends to spread a carrier. The trapped electron's energy is taken from its orbital, as calculated in the same structure without that carrier. Not all of that study's levels are settled.", "At a charge of +1, it has 3 Sm at 2.55 Å and 3 Rb at 2.93 Å, where O had 3 Sm at 2.38 Å and 3 Rb at 2.94 Å.", "At a charge of −1 the extra electrons spread widely from each of the search's usual starting structures that settled in PBEsol, whose conduction band lies too low. So three distorted starting structures were relaxed again at a k-point where that band lies 0.27 eV higher. None gave a settled structure with those electrons localised in the gap. A DX centre isn't ruled out.", "A shallow level's depth isn't the hybrid's own, since the model takes its mass and permittivity from the study in r²SCAN. HSE06 often makes so wide a gap too narrow, by a few tenths of an eV or, in the widest, by over 2 eV, so levels may lie further from one edge or both than is given, and one just inside the true gap may be missed.", "Another form of this crystal is 1 meV per atom lower, so this one may be unstable to a distortion that this supercell can't hold."], "on_the_method": {"known_error": "Twenty donors' levels were 0.13 eV from measured ones on average, but the eight deeper than 0.1 eV were 0.3 off and the worst 1.2."}}, "run_times": {"this_property": ["Our DFT code, r²SCAN single point (4 atoms, 196 k-points): 5 s on 4 vCPUs (Intel Xeon).", "Our DFT code, HSE06 single point with band energies (4 atoms, 81 k-points, bands at 3 k-points): 22 s on 16 vCPUs (Intel Xeon).", "Our DFT code, r²SCAN single point with band energies (4 atoms, 256 k-points, bands at 4 k-points): 4 s on 4 vCPUs (Intel Xeon).", "Our DFT code, r²SCAN DFPT Γ-point phonons, permittivity and Born charges with their ground state (4 atoms, 196 k-points, 256-point k-mesh for the field's response in a reduced basis, 672-point k-mesh for the sum of the electric susceptibility): 3.6 min on 4 vCPUs (Intel Xeon).", "pydefect, finite-size charge corrections, 12 runs: 2 to 3 s each on 4 vCPUs (Intel Xeon), summing to 25 s.", "Its runs, timed or not, include those on the perfect crystal, and the semilocal search for the defect's structures."]}}